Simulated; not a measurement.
{"property": "adsorption energy", "adsorbate": "WF6", "adsorbate_name": "tungsten hexafluoride", "adsorbate_formula": "F6W", "surface": "a free monolayer of MoS₂", "series": ["Adsorption of compounds of W on a free monolayer of MoS₂, changing the ligands", "Adsorption of the compounds MF6 on a free monolayer of MoS₂, changing the central atom M", "Adsorption of WF6 on layered materials, changing the material"], "definition": "The energy of the slab with one adsorbate, less those of the relaxed clean slab and the free adsorbate, so that a negative one means binding. It has no zero-point, thermal or spin–orbit term.", "method": "Plane-wave PAW DFT, with a dipole correction and Gaussian smearing of 0.01 eV, extrapolated to none. r²SCAN+rVV10 relaxed the slabs at a cutoff of 570 eV with a shifted 2×2 mesh. rev-vdW-DF2, RPBE-D3, HSE06-D3 and ωB97M-V are self-consistent single points on those structures, at 510 eV (570 for ωB97M-V). D3 is the dftd3 library's, with zero damping for RPBE and Becke–Johnson damping for HSE06. The free adsorbate is in a box, at Γ. The DFT code's cutoffs are the middle of a smooth edge, and its single points have its search for lower electronic states. The slab's runs have no spin, and that with the adsorbate was tested for a magnetic state.", "slab": "The sheet has the bulk crystal's lattice, and one atom is held so that it can't drift. Its cell has 32 S and 16 Mo, and one adsorbate on one side, which is 0.72 per nm².", "search": "The learned potential PET-MAD with D3 and another learned potential proposed poses from 240 starts and 48 further moves. DFT took a few steps in 9 trials, and went on to relax 4. The search was for the whole molecule, and didn't look for its reactions, whose products may lie much lower. Starts were put in contact, so a barrier may lie between the gas and a structure here.", "known_errors": "Against 9 measured energies of hydrocarbons, N₂ and CO on graphite or graphene, r²SCAN+rVV10 passed our check. It missed them by 0.01 eV on average (3% of their mean), and changes between like cases by 0.02 eV (7%). The other methods' errors in the energies were 6% in rev-vdW-DF2 and 6% in RPBE-D3. None of those adsorbates had F or W, so this case counts as unchecked. In 76 adsorptions of molecules on silicon and, less often, its oxide and nitride, mostly weak ones, the mean differences from our values corrected to CCSD(T) were 8% (0.05 eV) for r²SCAN+rVV10, 10% for rev-vdW-DF2, 12% for ωB97M-V, 15% for RPBE-D3 and 17% for HSE06-D3. In 70 random cases, two searches that were at least as thorough as this one differed by over 0.05 eV in five (by up to 1.2 eV, or about 50%), and in a sixth only one of them found a minimum with the molecule whole. So a lower structure is missed in a few per cent or more. In 25 cases, 1.3 to 2 times the area moved the energy by 0.02 eV on average (1%), and 0.19 at most. In 27 cases on nine crystalline faces, a slab half as thick again moved it by 0.01 eV on average (1%) and 0.08 at most, but on rutile TiO₂(110) the thickness moved it by up to 0.3 eV (12%).", "adsorption_energy_eV": {"r²SCAN+rVV10": -0.29, "rev-vdW-DF2": -0.23, "RPBE-D3": -0.31, "HSE06-D3": -0.44, "ωB97M-V": -0.31}, "agreement": "The 5 functionals agree on the sign. They span 0.21 eV, or 72% of r²SCAN+rVV10's value.", "in_r²SCAN+rVV10": {"geometry": {"about": "A bond here is a distance within 0.4 Å of the sum of two covalent radii, or 0.3 Å with H.", "binding": "No atom of it is within bonding distance of the surface, and it has no ordinary hydrogen bond.", "pair_that_comes_nearest_to_a_bond_ang": {"adsorbate W to surface S": 4.3}, "height_of_its_lowest_F_over_the_outermost_S_ang": 2.83, "its_most_changed_bonds_free_and_adsorbed_ang": {"W–F": [[1.838, 1.841], [1.838, 1.841], [1.838, 1.841], [1.838, 1.838]]}, "largest_move_in_the_slab_but_for_H_ang": {"S": 0.01}, "shortest_distance_to_its_periodic_images_ang": 10.09}, "parts_of_the_energy_eV": {"straining_the_slab": 0.0, "straining_the_adsorbate": 0.0, "joining_the_two_in_those_shapes": -0.29}, "rVV10's_term_within_the_whole_eV": -0.22, "bader_charges_e": {"net_on_the_adsorbate's_atoms": -0.04}, "dipole_of_the_free_adsorbate_debye": 0.0, "shift_of_the_vacuum_level_on_adsorption_eV": -0.01, "structure": {"about": "In Å, from the slab's nearest atom, with z along the outward normal.", "cell_ang": [[12.693, 0.0, 0.0], [-6.346, 10.992, 0.0], [0.0, 0.0, 24.0]], "adsorbate": ["W 1.56 -0.88 3.91", "F 0.25 -0.13 4.95", "F 2.87 -1.64 2.86", "F 2.85 -0.13 4.97", "F 1.56 0.61 2.84", "F 1.55 -2.38 4.98", "F 0.26 -1.65 2.84"], "nearest_atoms_of_the_slab": ["S 0.00 0.00 0.00", "S 3.17 0.00 0.00", "S 1.59 -2.75 0.00", "S 1.59 2.75 0.01", "S -1.58 -2.75 0.01", "S 4.76 -2.75 0.01", "Mo 1.59 0.91 -1.55", "Mo 0.00 -1.83 -1.55", "Mo 3.17 -1.83 -1.55", "S -1.58 2.75 0.01"]}}, "orbital_levels_from_the_vacuum_eV": {"about": "A thin slab's edges differ from a thick crystal's, and may be those of either face. An empty level within 1.2 eV of the vacuum is left out.", "r²SCAN+rVV10": {"clean_slab_over_the_whole_zone": {"highest_filled": -6.16, "lowest_empty": -4.4}, "free_adsorbate": {"highest_filled": -11.17, "lowest_empty": -5.23}, "clean_slab_on_the_mesh": {"highest_filled": -6.19, "lowest_empty": -4.34}, "with_the_adsorbate_on_the_mesh": {"highest_filled": -6.18, "lowest_empty": -5.26, "shares_of_those_on_the_adsorbate": [0.01, 0.99]}}, "HSE06": {"clean_slab_over_the_whole_zone": {"highest_filled": -6.38, "lowest_empty": -4.23}, "free_adsorbate": {"highest_filled": -12.37, "lowest_empty": -4.98}, "clean_slab_on_the_mesh": {"highest_filled": -6.44, "lowest_empty": -4.16}, "with_the_adsorbate_on_the_mesh": {"highest_filled": -6.43, "lowest_empty": -5.0, "shares_of_those_on_the_adsorbate": [0.0, 1.0]}}}, "runs_below": "They are those on the slab with its adsorbate, and any that ran out of memory. The references' had like inputs, and are left out with their warnings. The first steps were stopped after six on purpose, which the DFT code can call a failure.", "run_times": ["relaxations with a learned potential, and not DFT (55 atoms): 8 s on one shared H100.", "search for poses with the learned potential PET-MAD-S 1.6.0 and D3 (55 atoms): 570 s on 16 vCPUs (AMD EPYC).", "r²SCAN+rVV10 first steps from several poses in the DFT code, 3 runs (55 atoms): 125 to 569 s each on 8 vCPUs (AMD EPYC).", "r²SCAN+rVV10 relaxation, 3 runs (55 atoms): 53 to 72 s each on 8 vCPUs (AMD EPYC).", "r²SCAN+rVV10 single point, 2 runs (55 atoms): 573 to 664 s each on 8 vCPUs (AMD EPYC).", "rev-vdW-DF2 and RPBE single points (55 atoms): 58 s on 8 vCPUs (AMD EPYC).", "HSE06 single point (55 atoms): 17 s on one H200.", "ωB97M-V single point (55 atoms): 35 s on one H200."]}